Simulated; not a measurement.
{"material": "Cu(111) on NbSi₂(11−21) (C40 structure)", "family": "metal films on silicides and a germanide", "design": {"metal": "Cu(111)", "substrate": "NbSi2(11-21)"}, "interface": "Cu(111) on NbSi₂(11−21) (C40 structure)", "metal_structure": "fcc", "model": "A clean film on a clean face, at 0 K. It is strained to a common cell with at least six of its atoms to a layer, and never to a smaller one or a multiple of that, even where the two lattices match, so it usually meets the face at many different sites. The work of adhesion is the work to part them, or twice the metal's surface energy if that is less. The contact angle follows from it by the Young–Dupré equation.", "method": "r²SCAN+rVV10 with PAW at 450 eV, in the DFT code. The learned potential PET-MAD searched for the face's reconstruction and the film's placing, and DFT relaxed the lowest that it found, with the ceramic's lower half held and the film's outer layers rigid. There is no dipole correction. Each material's crystal and surface energy, and an insulator's band edges, were calculated once beforehand, and aren't among this design's timed runs.", "check_against_measurements": {"summary": "No measurement of wetting was found for these crystals, so the values are unchecked. On insulating oxides and halides, the same method's changes were 0.73 J/m² off, against 0.84 for predicting none.", "properties": {}}, "warnings": ["To fit the cell, the film is strained by over 7% in one direction, far more than a thick film would hold. The work to part is that strained film's, while the metal's surface energy, which sets the contact angle and caps the work of adhesion, is the unstrained one."], "work_of_adhesion_J_per_m2": 3.16, "work_to_part_J_per_m2": 3.16, "work_to_part_before_sides_relax_J_per_m2": 3.43, "work_to_part_by_PET_MAD_J_per_m2": 2.81, "given_back_as_sides_relax_J_per_m2": {"film": 0.19, "ceramic": 0.07}, "contact_angle_degrees": 45, "metal_surface_energy_J_per_m2": 1.85, "ceramic_surface_energy_mean_of_both_faces_J_per_m2": 2.28, "first_layer_above_highest_ceramic_atom_angstrom": 1.85, "first_layer_to_nearest_ceramic_atom": {"Cu–Si": {"least_angstrom": 2.28, "mean_angstrom": 2.54, "film_atoms": 21, "film_atoms_near_the_least": 15, "near_means_within_angstrom": 0.35}, "Cu–Nb": {"least_angstrom": 2.55, "mean_angstrom": 2.94, "film_atoms": 21, "film_atoms_near_the_least": 14, "near_means_within_angstrom": 0.35}}, "in_the_top_angstrom_of_a_cell_of_the_bare_face": "6 Si and 3 Nb", "area_angstrom2": 116.0, "film_principal_strains": [0.0853, -0.073], "angle_as_laid_between_film_shortest_in_plane_bond_and_face_shortest_repeat_degrees": 0.0, "k_mesh": [3, 2, 1], "crystals": ["NbSi₂ is indexed in P6222, with a = 4.783 Å, c = 6.579 Å, as DFT relaxed it. It started from the Crystallography Open Database's entry 1532204, which PET-MAD relaxed first."], "structure_relaxed_by_PET_MAD": {"cell_angstrom": [[8.134, 0.0, 0.0], [-0.305, 14.26, 0.0], [0.0, 0.0, 26.491]], "elements": ["Si", "Si", "Nb", "Nb", "Si", "Si", "Si", "Si", "Si", "Si", "Nb", "Nb", "Si", "Si", "Nb", "Nb", "Si", "Si", "Si", "Si", "Nb", "Nb", "Si", "Si", "Si", "Si", "Si", "Si", "Nb", "Nb", "Si", "Si", "Nb", "Nb", "Si", "Si", "Si", "Si", "Nb", "Nb", "Si", "Si", "Si", "Si", "Si", "Si", "Nb", "Nb", "Si", "Si", "Nb", "Nb", "Si", "Si", "Si", "Si", "Nb", "Nb", "Si", "Si", "Nb", "Nb", "Si", "Si", "Si", "Si", "Si", "Si", "Nb", "Nb", "Si", "Si", "Cu", "Cu", "Cu", "Cu", "Cu", "Cu", "Cu", "Cu", "Cu", "Cu", "Cu", "Cu", "Cu", "Cu", "Cu", "Cu", "Cu", "Cu", "Cu", "Cu", "Cu", "Cu", "Cu", "Cu", "Cu", "Cu", "Cu", "Cu", "Cu", "Cu", "Cu", "Cu", "Cu", "Cu", "Cu", "Cu", "Cu", "Cu", "Cu", "Cu", "Cu", "Cu", "Cu", "Cu", "Cu", "Cu", "Cu", "Cu", "Cu", "Cu", "Cu", "Cu", "Cu", "Cu", "Cu", "Cu", "Cu", "Cu", "Cu", "Cu", "Cu", "Cu", "Cu", "Cu", "Cu", "Cu", "Cu", "Cu", "Cu", "Cu", "Cu", "Cu", "Cu", "Cu", "Cu", "Cu", "Cu", "Cu", "Cu", "Cu", "Cu", "Cu", "Cu", "Cu"], "positions_angstrom": [[1.046, 4.636, 5.5], [4.961, 11.766, 5.5], [7.816, 7.033, 5.618], [3.596, 14.163, 5.618], [2.636, 2.264, 5.646], [6.551, 9.394, 5.646], [4.183, 4.312, 5.845], [-0.036, 11.442, 5.845], [5.725, 1.698, 5.892], [1.506, 8.829, 5.892], [2.772, 6.521, 5.936], [6.687, 13.651, 5.936], [6.77, 4.823, 6.196], [2.55, 11.953, 6.196], [0.046, 2.428, 6.349], [3.961, 9.558, 6.349], [1.386, 0.116, 6.238], [5.301, 7.246, 6.238], [3.864, 1.526, 7.702], [7.779, 8.656, 7.702], [2.472, 3.879, 7.78], [6.386, 11.01, 7.78], [1.094, 6.215, 7.817], [5.008, 13.345, 7.817], [7.091, 0.904, 8.132], [2.872, 8.034, 8.132], [4.212, 5.809, 8.062], [-0.007, 12.939, 8.062], [5.675, 3.388, 8.029], [1.456, 10.518, 8.029], [1.406, 1.596, 8.445], [5.321, 8.727, 8.445], [6.728, 6.388, 8.499], [2.508, 13.518, 8.499], [-0.0, 4.05, 8.552], [3.915, 11.18, 8.552], [2.473, 5.485, 9.958], [6.383, 12.631, 9.954], [5.299, 0.73, 10.06], [1.091, 7.862, 10.023], [3.956, 3.095, 10.072], [7.878, 10.222, 10.04], [5.675, 4.928, 10.355], [1.469, 12.044, 10.347], [7.01, 2.673, 10.377], [2.824, 9.781, 10.377], [0.305, 0.22, 10.44], [4.249, 7.338, 10.414], [0.022, 5.581, 10.652], [3.929, 12.688, 10.661], [1.396, 3.232, 10.768], [5.344, 10.362, 10.709], [2.793, 0.907, 10.779], [6.726, 8.037, 10.77], [5.309, 2.393, 12.344], [1.09, 9.516, 12.256], [3.924, 4.687, 12.258], [7.829, 11.838, 12.22], [2.564, 7.014, 12.368], [6.479, 14.162, 12.472], [7.048, 4.282, 12.543], [2.842, 11.331, 12.563], [0.104, 1.925, 12.714], [4.325, 8.973, 12.681], [5.642, 6.576, 12.751], [1.492, 13.64, 12.645], [2.695, 2.296, 12.867], [6.836, 9.512, 12.829], [4.247, 0.06, 12.834], [0.032, 7.209, 12.809], [1.425, 4.911, 12.961], [5.284, 11.897, 12.887], [9.666, 6.67, 14.988], [7.908, 18.942, 14.927], [9.903, 10.747, 14.967], [8.328, 8.738, 14.966], [6.871, 6.582, 14.98], [13.207, 18.943, 14.758], [10.266, 14.829, 14.776], [8.77, 12.761, 14.715], [7.112, 10.789, 14.808], [5.724, 8.576, 14.645], [12.205, 6.73, 14.692], [10.592, 18.833, 14.874], [9.018, 16.855, 14.806], [7.612, 14.849, 14.755], [6.13, 12.925, 14.742], [12.494, 10.555, 14.788], [10.681, 8.691, 14.106], [6.392, 16.912, 14.724], [13.088, 14.91, 15.113], [11.548, 12.747, 14.931], [11.895, 16.859, 14.663], [11.046, 7.049, 16.918], [9.231, 19.299, 16.944], [11.324, 11.156, 16.932], [9.851, 9.078, 16.853], [8.262, 7.071, 16.942], [6.428, 19.261, 16.909], [11.532, 15.183, 16.911], [10.04, 13.142, 16.862], [8.51, 11.065, 16.899], [6.949, 9.078, 16.888], [5.5, 7.046, 16.893], [11.923, 19.259, 16.886], [10.418, 17.246, 16.852], [8.909, 15.219, 16.871], [7.409, 13.153, 16.837], [5.808, 11.139, 16.857], [12.456, 9.071, 16.776], [7.716, 17.285, 16.882], [6.326, 15.252, 16.96], [12.871, 13.221, 16.931], [13.1, 17.191, 16.822], [12.348, 7.529, 18.935], [10.842, 5.492, 18.935], [12.649, 11.603, 18.935], [11.143, 9.566, 18.935], [9.637, 7.529, 18.935], [8.131, 5.492, 18.935], [12.949, 15.678, 18.935], [11.443, 13.64, 18.935], [9.937, 11.603, 18.935], [8.431, 9.566, 18.935], [6.926, 7.529, 18.935], [5.42, 5.492, 18.935], [11.743, 17.715, 18.935], [10.238, 15.678, 18.935], [8.732, 13.64, 18.935], [7.226, 11.603, 18.935], [5.72, 9.566, 18.935], [9.032, 17.715, 18.935], [7.526, 15.678, 18.935], [6.02, 13.64, 18.935], [6.321, 17.715, 18.935], [9.537, 6.171, 20.991], [7.726, 18.394, 20.991], [9.837, 10.245, 20.991], [8.331, 8.208, 20.991], [6.825, 6.171, 20.991], [13.149, 18.394, 20.991], [10.137, 14.32, 20.991], [8.632, 12.282, 20.991], [7.126, 10.245, 20.991], [5.62, 8.208, 20.991], [12.248, 6.171, 20.991], [10.438, 18.394, 20.991], [8.932, 16.357, 20.991], [7.426, 14.32, 20.991], [5.92, 12.282, 20.991], [12.548, 10.245, 20.991], [11.043, 8.208, 20.991], [6.22, 16.357, 20.991], [12.849, 14.32, 20.991], [11.343, 12.282, 20.991], [11.643, 16.357, 20.991]]}, "structure_relaxed_by_DFT": {"cell_angstrom": [[8.134, 0.0, 0.0], [-0.305, 14.26, 0.0], [0.0, 0.0, 26.491]], "elements": ["Si", "Si", "Nb", "Nb", "Si", "Si", "Si", "Si", "Si", "Si", "Nb", "Nb", "Si", "Si", "Nb", "Nb", "Si", "Si", "Si", "Si", "Nb", "Nb", "Si", "Si", "Si", "Si", "Si", "Si", "Nb", "Nb", "Si", "Si", "Nb", "Nb", "Si", "Si", "Si", "Si", "Nb", "Nb", "Si", "Si", "Si", "Si", "Si", "Si", "Nb", "Nb", "Si", "Si", "Nb", "Nb", "Si", "Si", "Si", "Si", "Nb", "Nb", "Si", "Si", "Nb", "Nb", "Si", "Si", "Si", "Si", "Si", "Si", "Nb", "Nb", "Si", "Si", "Cu", "Cu", "Cu", "Cu", "Cu", "Cu", "Cu", "Cu", "Cu", "Cu", "Cu", "Cu", "Cu", "Cu", "Cu", "Cu", "Cu", "Cu", "Cu", "Cu", "Cu", "Cu", "Cu", "Cu", "Cu", "Cu", "Cu", "Cu", "Cu", "Cu", "Cu", "Cu", "Cu", "Cu", "Cu", "Cu", "Cu", "Cu", "Cu", "Cu", "Cu", "Cu", "Cu", "Cu", "Cu", "Cu", "Cu", "Cu", "Cu", "Cu", "Cu", "Cu", "Cu", "Cu", "Cu", "Cu", "Cu", "Cu", "Cu", "Cu", "Cu", "Cu", "Cu", "Cu", "Cu", "Cu", "Cu", "Cu", "Cu", "Cu", "Cu", "Cu", "Cu", "Cu", "Cu", "Cu", "Cu", "Cu", "Cu", "Cu", "Cu", "Cu", "Cu", "Cu"], "positions_angstrom": [[1.046, 4.636, 5.5], [4.961, 11.766, 5.5], [7.816, 7.033, 5.618], [3.596, 14.163, 5.618], [2.636, 2.264, 5.646], [6.551, 9.394, 5.646], [4.183, 4.312, 5.845], [-0.036, 11.442, 5.845], [5.725, 1.698, 5.892], [1.506, 8.829, 5.892], [2.772, 6.521, 5.936], [6.687, 13.651, 5.936], [6.77, 4.823, 6.196], [2.55, 11.953, 6.196], [0.046, 2.428, 6.349], [3.961, 9.558, 6.349], [1.386, 0.116, 6.238], [5.301, 7.246, 6.238], [3.864, 1.526, 7.702], [7.779, 8.656, 7.702], [2.472, 3.879, 7.78], [6.386, 11.01, 7.78], [1.094, 6.215, 7.817], [5.008, 13.345, 7.817], [7.091, 0.904, 8.132], [2.872, 8.034, 8.132], [4.212, 5.809, 8.062], [-0.007, 12.939, 8.062], [5.675, 3.388, 8.029], [1.456, 10.518, 8.029], [1.406, 1.596, 8.445], [5.321, 8.727, 8.445], [6.728, 6.388, 8.499], [2.508, 13.518, 8.499], [0.0, 4.05, 8.552], [3.915, 11.18, 8.552], [2.484, 5.48, 9.974], [6.39, 12.626, 9.962], [5.316, 0.728, 10.067], [1.103, 7.858, 10.042], [3.939, 3.104, 10.055], [7.864, 10.227, 10.033], [5.672, 4.924, 10.363], [1.474, 12.031, 10.358], [7.003, 2.682, 10.393], [2.811, 9.789, 10.399], [0.294, 0.227, 10.47], [4.229, 7.35, 10.437], [0.02, 5.577, 10.624], [3.928, 12.693, 10.644], [1.395, 3.227, 10.768], [5.337, 10.357, 10.715], [2.795, 0.899, 10.765], [6.719, 8.02, 10.766], [5.269, 2.41, 12.33], [1.074, 9.519, 12.274], [3.906, 4.691, 12.236], [7.81, 11.827, 12.2], [2.578, 7.038, 12.417], [6.473, 14.154, 12.502], [7.059, 4.309, 12.546], [2.841, 11.366, 12.57], [0.124, 1.93, 12.72], [4.336, 8.976, 12.685], [5.623, 6.59, 12.746], [1.469, 13.649, 12.63], [2.72, 2.297, 12.842], [6.828, 9.495, 12.83], [4.237, 0.052, 12.812], [0.034, 7.176, 12.79], [1.429, 4.897, 12.93], [5.29, 11.912, 12.866], [9.699, 6.684, 14.951], [7.934, 18.954, 14.918], [9.867, 10.752, 14.936], [8.334, 8.723, 14.926], [6.841, 6.554, 14.934], [13.187, 18.912, 14.747], [10.231, 14.818, 14.731], [8.745, 12.757, 14.689], [7.104, 10.774, 14.809], [5.715, 8.575, 14.668], [12.208, 6.7, 14.675], [10.59, 18.804, 14.858], [9.01, 16.848, 14.777], [7.569, 14.825, 14.739], [6.099, 12.885, 14.76], [12.514, 10.593, 14.768], [10.749, 8.723, 14.172], [6.379, 16.902, 14.664], [13.096, 14.886, 15.079], [11.55, 12.773, 14.946], [11.884, 16.822, 14.667], [11.048, 7.054, 16.89], [9.235, 19.313, 16.922], [11.301, 11.15, 16.896], [9.834, 9.074, 16.823], [8.244, 7.057, 16.888], [6.419, 19.258, 16.872], [11.512, 15.178, 16.849], [10.018, 13.138, 16.831], [8.502, 11.068, 16.872], [6.962, 9.082, 16.859], [5.493, 7.044, 16.863], [11.91, 19.256, 16.86], [10.393, 17.238, 16.828], [8.885, 15.211, 16.839], [7.399, 13.15, 16.82], [5.795, 11.136, 16.836], [12.449, 9.079, 16.752], [7.705, 17.28, 16.842], [6.31, 15.251, 16.936], [12.864, 13.223, 16.919], [13.105, 17.192, 16.788], [12.338, 7.536, 18.896], [10.833, 5.498, 18.896], [12.639, 11.61, 18.896], [11.133, 9.573, 18.896], [9.627, 7.536, 18.896], [8.121, 5.498, 18.896], [12.939, 15.684, 18.896], [11.433, 13.647, 18.896], [9.927, 11.61, 18.896], [8.422, 9.573, 18.896], [6.916, 7.536, 18.896], [5.41, 5.498, 18.896], [11.734, 17.722, 18.896], [10.228, 15.684, 18.896], [8.722, 13.647, 18.896], [7.216, 11.61, 18.896], [5.71, 9.573, 18.896], [9.022, 17.722, 18.896], [7.516, 15.684, 18.896], [6.01, 13.647, 18.896], [6.311, 17.722, 18.896], [9.527, 6.177, 20.952], [7.716, 18.401, 20.952], [9.827, 10.252, 20.952], [8.321, 8.215, 20.952], [6.816, 6.177, 20.952], [13.139, 18.401, 20.952], [10.128, 14.326, 20.952], [8.622, 12.289, 20.952], [7.116, 10.252, 20.952], [5.61, 8.215, 20.952], [12.238, 6.177, 20.952], [10.428, 18.401, 20.952], [8.922, 16.363, 20.952], [7.416, 14.326, 20.952], [5.91, 12.289, 20.952], [12.539, 10.252, 20.952], [11.033, 8.215, 20.952], [6.211, 16.363, 20.952], [12.839, 14.326, 20.952], [11.333, 12.289, 20.952], [11.634, 16.363, 20.952]]}, "run_times": ["search of a film's placings with PET-MAD (156 atoms): 95 s on 16 vCPUs (Intel Xeon).", "r²SCAN+rVV10 relaxation of a slab, 5 runs (72 to 156 atoms): 47 to 685 s each on 16 vCPUs (AMD EPYC, Intel Xeon)."]}